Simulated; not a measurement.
{"formula": "In3CrF6", "space_group": "Fm-3m", "property": "band gap", "method": {"name": "HSE06, without phonons or spin–orbit coupling", "program": "dft", "known_error": "In our tests on 44 magnetic insulators of 3d metals, HSE06 missed the measured gap, mostly an edge of absorption, by 0.7 eV on average, and was usually too wide."}, "notes": ["Whether the gap is direct is judged in the zone of the magnetic cell, which is twice as large as the crystal's primitive cell and folds its bands.", "HSE06 with spin–orbit coupling isn't set up here for magnets.", "Spin–orbit coupling, which is left out, may change this gap.", "The remaining notes are on the crystal's structure and ground state.", "r²SCAN+U can choose the wrong magnetic order, or give one to a crystal that really has none."], "caution": "The crystal's structure or ground state is in some doubt; see the notes after the results.", "values": {"band_gap_eV": 2.49, "gap_type": "indirect", "least_direct_gap_eV": 2.78, "band_gap_with_spin_orbit_eV": null, "sizes_of_the_largest_moments_within_atomic_spheres_μB": {"Cr": 2.44}}, "structure": {"cell": {"a": 8.894}, "sites": [["In", "4a", 0, 0, 0], ["In", "8c", 0.25, 0.25, 0.25], ["Cr", "4b", 0.5, 0.5, 0.5], ["F", "24e", 0.2846, 0, 0]], "relaxed_in": "r²SCAN+U (U = 1 eV on Cr)", "starting_structure": "a calculated one from the Alexandria database"}, "ground_state": {"method": "r²SCAN+U", "program": "dft", "energy_above_hull_meV_per_atom": 94, "band_gap_eV": 2.0, "magnetic_order": "antiferromagnetic"}, "notes_on_the_results": {"notes": ["The remaining notes are on the crystal's structure and ground state.", "Another structure of this formula, one from Alexandria in space group R-3, lies 73 meV per atom below the crystal."]}, "run_times": {"this_property": ["HSE06 single point with band energies (20 atoms, 25 k-points, bands at 4 k-points, spin-polarised): 32 s on 16 vCPUs (AMD EPYC).", "PBEsol+U single point (20 atoms, 16 k-points, spin-polarised): 5 s on 4 vCPUs (AMD EPYC).", "HSE06 single point (20 atoms, 25 k-points, spin-polarised): 17 s on 16 vCPUs (AMD EPYC).", "Together these used 13 vCPU-minutes."]}}